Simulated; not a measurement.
{"formula": "Au2ZrSn", "space_group": "I4/mmm", "property": "orbital make-up of the electronic states", "method": {"name": "r²SCAN, with Löwdin's projections of the states", "program": "our DFT code", "known_error": "In our tests on 61 crystals, our DFT code and VASP agreed within 0.05 eV on a centre and 1 point on a share nine times in ten, but another choice of orbitals often changes a share by 10 to 60% of itself, and typically moves a centre by 0.1 eV, or by 0.3 for an early metal's d and 0.7 for a metal's p."}, "notes": ["Our DFT code projects the states on free atoms' orbitals, made orthogonal by Löwdin's method, and our own script averages over energy, so counts and shares are approximate.", "A shell's centre is the mean energy of the middle 80% of its filled states, over all its element's atoms, and its marks are the means around their 10% and 90% points. Its count includes its share of the bonds, so a formally empty shell has one too.", "Energies are from the Fermi level, and states are counted down to −12 eV, or −17 for Zr 4d, Sn 5s and Sn 5p. A shell may have gaps between its marks, so its centre is a mean and needn't be a level. Weight in a distant band can pull a mark far out, and the centre too.", "Densities of states are of both spins, and are converged to about 5%, except beside narrow peaks and in dips. Those at the Fermi level are averaged over about 0.1 eV, so beside a steep edge they take in its tail.", "The rest of the states lies in shells that aren't named, such as most elements' outer s, or in no orbital, as between the atoms. Most metals' empty p shells aren't projected on, so their neighbours' counts and shares take in part of that weight.", "These states are calculated without spin–orbit coupling, which would split Au 5d and Sn 5p."], "values": {"filled_shells": {"Au 5d": {"electrons_per_atom": 9.6, "centre_eV": -5.11, "lower_mark_eV": -6.3, "upper_mark_eV": -3.4}, "Zr 4d": {"electrons_per_atom": 3.2, "centre_eV": -2.74, "lower_mark_eV": -6.6, "upper_mark_eV": -0.4}, "Sn 5s": {"electrons_per_atom": 1.5, "centre_eV": -7.89, "lower_mark_eV": -9.9, "upper_mark_eV": -2.3}, "Sn 5p": {"electrons_per_atom": 2.9, "centre_eV": -3.86, "lower_mark_eV": -6.9, "upper_mark_eV": -1.1}}, "states_at_the_fermi_level_per_eV_per_atom": 0.41, "mean_states_per_eV_per_atom_in_ranges_from_the_fermi_level": {"−1.5 to 0 eV": 0.44, "−0.3 to 0 eV": 0.39, "0 to 0.3 eV": 0.43, "0 to 1.5 eV": 0.71}, "shares_at_the_fermi_level_percent": {"Zr 4d": 53, "Sn 5p": 12, "Au 5d": 10, "Sn 5s": 3, "the rest": 22}, "states_at_the_fermi_level_per_eV_per_atom_of_its_element": {"Au 5d": 0.082, "Zr 4d": 0.86, "Sn 5s": 0.055, "Sn 5p": 0.2}}, "structure": {"cell": {"a": 4.296, "c": 8.577}, "sites": [["Au", "4d", 0, 0.5, 0.25], ["Zr", "2a", 0, 0, 0], ["Sn", "2b", 0, 0, 0.5]], "relaxed_in": "r²SCAN", "starting_structure": "a calculated one from the Alexandria database"}, "ground_state": {"method": "r²SCAN", "program": "our DFT code", "energy_above_hull_meV_per_atom": 97, "magnetic_order": "none"}, "notes_on_the_results": {"notes": ["Within 1.5 eV of the Fermi level the density of states, per eV and atom and averaged over about 0.1 eV, is highest (1.09) at the upper end of that range. Within 1.5 eV of the Fermi level it is lowest (0.35) at −0.55 eV."]}, "run_times": {"this_property": ["Our DFT code, r²SCAN single point with density of states (4 atoms, 9×9×9 k-mesh, 17×17×17 k-mesh for the density of states): 53 s on 4 vCPUs (Intel Xeon)."]}}